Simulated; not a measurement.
{"formula": "ScNi3", "space_group": "P6_3/mmc", "property": "Bader charges", "method": {"name": "r²SCAN, with Bader's analysis of the density", "program": "our DFT code", "known_error": "In our tests on over 100 crystals, our DFT code's and VASP's mean charges of an element differed by 0.01 e in the median, and by about 0.3 e at most, in perchlorates, where our DFT code's match a calculation with all the electrons."}, "notes": ["A Bader charge is not an oxidation state: in a salt it's usually smaller, and in an alloy it also counts how the atoms share the space.", "Our own script averages the atoms' charges, and gives any maximum of the density on a bond between two like atoms of a non-metal or metalloid to those atoms.", "Electrons between the atoms, as in an electride, count as an atom's unless the density has a maximum there."], "caution": "The crystal's structure or ground state is in some doubt; see the notes after the results.", "structure": {"cell": {"a": 5.272, "c": 4.173}, "sites": [["Sc", "2c", "1/3", "2/3", 0.25], ["Ni", "6h", 0.8449, 0.6898, 0.25]], "relaxed_in": "r²SCAN", "starting_structure": "a calculated one from the Materials Project"}, "values": {"mean_charges_e": {"Sc": 1.53, "Ni": -0.51}, "mean_basin_volumes_Å3": {"Sc": 9.6, "Ni": 13.6}}, "ground_state": {"method": "r²SCAN", "program": "our DFT code", "energy_above_hull_meV_per_atom": 51, "magnetic_order": "ferromagnetic", "kind_of_order_is_decided_in_this_method": false}, "notes_on_the_results": {"notes": ["The remaining notes are on the crystal's structure and ground state.", "The crystal lies 51 meV per atom above another structure of this formula, one built by analogy with a form of YNi₃, in space group R-3m.", "The magnetic order is undecided, since the lowest states are too close to rank with confidence. DFT often gives a metal weak moments that the real one lacks, so this one's may not be real."]}, "run_times": {"this_property": ["Our DFT code, r²SCAN single point with Bader charges (8 atoms, 1,200 k-points, spin-polarised): 1.9 min on 4 vCPUs (Intel Xeon)."]}}